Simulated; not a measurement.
{"formula": "Cs5SbS4F2", "space_group": "Amm2", "property": "orbital make-up of the electronic states", "method": {"name": "r²SCAN+rVV10, with Löwdin's projections of the states", "program": "our DFT code", "known_error": "In our tests on 61 crystals, our DFT code and VASP agreed within 0.05 eV on a centre and 1 point on a share nine times in ten, but another choice of orbitals often changes a share by 10 to 60% of itself, and typically moves a centre by 0.1 eV, or by 0.3 for an early metal's d and 0.7 for a metal's p."}, "notes": ["Our DFT code projects the states on free atoms' orbitals, made orthogonal by Löwdin's method, and our own script averages over energy, so counts and shares are approximate.", "A shell's centre is the mean energy of the middle 80% of its filled states, over all its element's atoms, and its marks are the means around their 10% and 90% points. Its count includes its share of the bonds, so a formally empty shell has one too.", "Energies are from the valence-band top, and states are counted down to −12 eV, or −17 for Cs 5p and Sb 5s. A shell may have gaps between its marks, so its centre is a mean and needn't be a level. Weight in a distant band can pull a mark far out, and the centre too.", "The shares of the highest filled and the lowest empty state are means over any states that are degenerate with them. Those within 0.3 eV can differ, since a flatter band nearby can outweigh that state.", "The rest of the states lies in shells that aren't named, such as most elements' outer s, or in no orbital, as between the atoms. Most metals' empty p shells aren't projected on, so their neighbours' counts and shares take in part of that weight.", "The empty d shell of Cs isn't projected on, so the other atoms' shares take in part of that weight.", "These states are calculated without spin–orbit coupling, which would split Cs 5p and Sb 5p.", "The remaining notes are on the crystal's structure and ground state.", "The gap in r²SCAN+rVV10 is typically 20 to 30% too narrow, by our tests."], "caution": "Some of these results are doubtful; see the notes after them.", "structure": {"cell": {"a": 9.03, "b": 12.32, "c": 7.836}, "sites": [["Cs", "2a", 0, 0, 0], ["Cs", "8f", 0.2263, 0.1992, 0.3934], ["Sb", "2b", 0.5, 0, 0.8947], ["S", "4c", 0.288, 0, 0.7218], ["S", "4e", 0.5, 0.1503, 0.0766], ["F", "4d", 0, 0.2128, 0.1303]], "relaxed_in": "r²SCAN+rVV10", "starting_structure": "a calculated one from the Alexandria database"}, "values": {"filled_shells": {"Cs 5p": {"electrons_per_atom": 6.0, "centre_eV": -7.36, "lower_mark_eV": -7.7, "upper_mark_eV": -6.9}, "Sb 5s": {"electrons_per_atom": 1.3, "centre_eV": -10.07, "lower_mark_eV": -13.1, "upper_mark_eV": -6.5}, "Sb 5p": {"electrons_per_atom": 2.5, "centre_eV": -5.23, "lower_mark_eV": -11.3, "upper_mark_eV": -2.9}, "S 3p": {"electrons_per_atom": 4.9, "centre_eV": -0.95, "lower_mark_eV": -3.6, "upper_mark_eV": -0.1}, "F 2p": {"electrons_per_atom": 5.9, "centre_eV": -2.29, "lower_mark_eV": -2.9, "upper_mark_eV": -2.1}}, "shares_within_0.3_eV_of_the_valence_band_top_percent": {"S 3p": 96, "the rest": 4}, "shares_within_0.3_eV_of_the_conduction_band_bottom_percent": {"S 3p": 49, "Sb 5s": 22, "the rest": 28}, "shares_of_the_highest_filled_state_percent": {"S 3p": 97, "the rest": 3}, "shares_of_the_lowest_empty_state_percent": {"S 3p": 47, "Sb 5s": 22, "the rest": 31}}, "ground_state": {"method": "r²SCAN+rVV10", "program": "our DFT code", "energy_above_hull_meV_per_atom": 73, "magnetic_order": "none"}, "notes_on_the_results": {"notes": ["What a shell has below the lowest energy that is counted, as in the 2s bands of N, O and F, is left out, so its count can be short. That limit may run through a band here, so the marks and centres of Sb 5p may depend on it.", "The highest energy at which Cs 5p holds most of the states is −6.89 eV, and the next band begins 0.25 eV above that."]}, "run_times": {"this_property": ["Our DFT code, r²SCAN+rVV10 single point with density of states (12 atoms, 48 k-points, 486-point k-mesh for the density of states): 79 s on 16 vCPUs (Intel Xeon)."]}}